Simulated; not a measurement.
{"formula": "AlPSeS3", "space_group": "P1", "property": "relaxed structure and formation energy", "method": {"name": "r²SCAN", "program": "dft", "known_error": "On compounds other than oxides and halides in our tests, it missed measured formation enthalpies by 0.06 eV per atom and volumes by 1.6% on average. Its competing phases and elements may have used any of our builds. Put on one zero, their energies agreed within 0.13 meV per atom in nine of ten, but about one magnetic run in fifty ended in another state."}, "notes": ["A learned potential took the relaxation's first steps, and DFT finished it. No distortion of lower symmetry was looked for, except any that an order of spins or orbitals brings, so the crystal may be unstable against one.", "The hull is built from a list of measured and predicted phases of these elements, in the same method. Most of those were relaxed by a learned potential and then loosely by DFT, which in a few left the potential's cell as it was.", "A label such as S1 counts that element's sites, in the structure's order.", "Our list of phases has no other structure of this formula, so none was compared.", "The gap in r²SCAN is typically 20 to 30% too narrow, by our tests."], "structure": {"cell": {"a": 5.64, "b": 5.745, "c": 5.917, "alpha": 117.84, "beta": 118.35, "gamma": 89.97}, "sites": [["Al", "1a", 0, 0, 0], ["P", "1a", 0.256, 0.7638, 0.5078], ["Se", "1a", 0.8875, 0.4089, 0.2497], ["S", "1a", 0.1552, 0.0951, 0.7521], ["S", "1a", 0.3489, 0.8582, 0.2584], ["S", "1a", 0.5971, 0.6664, 0.7526]], "relaxed_in": "r²SCAN", "before_relaxation": {"source": "a calculated one from the Open Quantum Materials Database", "space_group": "P1", "cell": {"a": 5.609, "b": 5.732, "c": 5.953, "alpha": 117.31, "beta": 117.98, "gamma": 90.16}, "sites": [["Al", "1a", 0, 0, 0], ["P", "1a", 0.2562, 0.7622, 0.5063], ["Se", "1a", 0.8823, 0.4076, 0.2493], ["S", "1a", 0.1536, 0.0941, 0.7475], ["S", "1a", 0.3529, 0.8594, 0.2587], ["S", "1a", 0.5974, 0.6598, 0.7474]]}}, "values": {"formation_energy_eV_per_atom": -0.628, "energy_above_hull_meV_per_atom": 20, "cohesive_energy_eV_per_atom": 3.69, "band_gap_eV": 2.35, "gap_is_direct": false, "least_direct_gap_eV": 2.53, "density_g_per_cm3": 2.71, "volume_Å3_per_atom": 23.84, "magnetic_order": "none", "dimensions_of_bonding": 3, "is_polar": true, "nearest_neighbours_Å": {"P–S": 2.06, "P–Se": 2.21, "Al–S": 2.28}, "neighbours": {"Al": "3 S at 2.28 Å and 1 Se at 2.40 Å [AlS₃Se tetrahedron, angles 102 to 123°]", "P": "3 S at 2.06 Å and 1 Se at 2.21 Å", "Se": "1 P at 2.21 Å and 1 Al at 2.40 Å (P–Se–Al 108°)", "S1": "1 P at 2.06 Å and 1 Al at 2.28 Å (P–S–Al 110°)", "S2": "1 P at 2.06 Å and 1 Al at 2.28 Å (P–S–Al 110°)", "S3": "1 P at 2.06 Å and 1 Al at 2.28 Å (P–S–Al 110°)"}, "lowest_mixture_of_other_formulas": [{"formula": "AlPS4", "space_group": "P-42c", "share_of_atoms": 0.75, "formation_energy_eV_per_atom": -0.699, "structure_is_from": "the Materials Project"}, {"formula": "AlPSe4", "space_group": "P-42c", "share_of_atoms": 0.25, "formation_energy_eV_per_atom": -0.496, "structure_is_by_analogy": true}], "energy_above_that_mixture_meV_per_atom": 20}, "notes_on_the_results": {"notes": ["Through its 1 Se and 3 S, Al shares corners with 4 P. Through its 1 Se and 3 S, P shares corners with 4 Al.", "The formation energy is relative to fcc Al, black P (measured enthalpies usually start from red P or else from white P, which lies higher), trigonal Se and orthorhombic S₈.", "No moments survive from a start with parallel spins.", "The band gap is indirect, from the zone-boundary point k = (0.5, −0.5, 0) to the zone-boundary point k = (0, 0, 0.5). The least direct gap lies at the zone-boundary point k = (0, 0, 0.5). Here k is in the reciprocal axes of the conventional cell."]}, "run_times": {"relaxation_and_ground_state": ["The learned potential PET-MAD, first guess at the structure, which DFT may not use (6 atoms): 14 s on 4 vCPUs (AMD EPYC).", "r²SCAN single point, 2 runs (6 atoms): 13 s (4×4×4 k-mesh, spin-polarised) and 21 s (294 k-points) on 4 vCPUs (AMD EPYC).", "r²SCAN relaxation (6 atoms, 4×4×4 k-mesh, 6 steps): 16 s on 4 vCPUs (AMD EPYC).", "r²SCAN single point with band energies (6 atoms, 4×4×4 k-mesh, bands at 246 k-points): 7 s on 16 vCPUs (AMD EPYC).", "r²SCAN single point with band energies, 2 runs (6 atoms, 4×4×4 k-mesh): 9 s (bands at 15 k-points) and 13 s (bands at 59 k-points) on 4 vCPUs (AMD EPYC).", "Together these used 7.6 vCPU-minutes."]}}